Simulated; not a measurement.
{"formula": "LiMn2ZrSe6", "space_group": "P-3m1", "property": "band gap", "method": {"name": "HSE06, without phonons or spin–orbit coupling", "program": "our DFT code", "known_error": "In our tests HSE06 and r²SCAN disagreed on which magnets are half-metals, as on Co₂MnSi and Co₂FeSi, and we have no test of one spin's gap against measurement."}, "notes": ["HSE06 exaggerates a metal's splitting of the spins, and can make a half-metal of one that really has no such gap, or no moments.", "The calculation keeps the crystal's symmetry, so it could miss a gap that needs orbitals or charges to order, or atoms to pair.", "The remaining notes are on the crystal's structure and ground state.", "Without a U, r²SCAN+rVV10 can turn an insulating sulfide or selenide with moments into a metal, as r²SCAN did GaV₄S₈ in our tests, though most such metals had no gap in HSE06 either.", "r²SCAN+rVV10 can give a metal moments that are too large, or that the real one lacks, and can choose the wrong order."], "caution": "The crystal's structure or ground state is in some doubt; see the notes after the results.", "values": {"band_gap_eV": 0.0, "gap_of_one_spin_eV": 0.85}, "structure": {"cell": {"a": 3.69, "c": 18.175}, "sites": [["Li", "1a", 0, 0, 0], ["Mn", "2c", 0, 0, 0.1714], ["Zr", "1b", 0, 0, 0.5], ["Se", "2d", "1/3", "2/3", 0.0906], ["Se", "2d", "1/3", "2/3", 0.4113], ["Se", "2d", "1/3", "2/3", 0.7548]], "relaxed_in": "r²SCAN+rVV10", "starting_structure": "a calculated one, made by putting other elements into a structure from the Materials Project or the Crystallography Open Database and relaxing it with the learned potential PET-OMat"}, "ground_state": {"method": "r²SCAN+rVV10", "program": "our DFT code", "energy_above_hull_meV_per_atom": 42, "band_gap_eV": 0.0, "magnetic_order": "ferromagnetic", "kind_of_order_is_decided_in_this_method": false}, "repeats": [{"of": "relaxation and ground state", "report": ["VASP relaxed LiMn₂ZrSe₆ again in r²SCAN+rVV10, from our DFT code's structure but with its own starting spins, with VASP's own PAW files and energies of the elements. Our DFT code's values are in brackets.", "It has space group P-3m1, with a = 3.693 Å (3.690 Å), c = 18.184 Å (18.175 Å), and no atom shifted by more than 0.002 Å within the cell.", "Formation energy: −1.058 eV per atom (−1.060).", "Volume: 21.48 Å³ per atom (21.43).", "Gap in HSE06: 0.00 eV (0.00).", "Gap in r²SCAN+rVV10: 0.00 eV (0.00).", "Net moment: 7.00 μB per formula unit (7.00).", "Largest site moment: 3.68 μB (3.67).", "Magnetism: undecided, since the lowest states are too close to rank with confidence. One has opposed spins and no net moment, and the results here are for another, which is ferromagnetic, with a net moment of 7.00 μB per formula unit (μ₀M = 0.380 T). The moments within atomic spheres, whose radii are about 0.4 of each atom's shortest bond and so grow with it, are Mn 3.68, Se1 −0.10, Se3 −0.19 μB.", "This is the lowest state found from ten collinear starts. On the structure relaxed from parallel spins, rougher runs with fewer k-points give the states these energies in meV per Mn, by the share of Mn–Mn pairs that are opposed: parallel, 0; none at 3.69 Å, none at 6.24 Å and all at 11.95 Å, +0.6; none at 3.69 Å, all at 6.24 Å and all at 11.95 Å, +54; 2/3 at 3.69 Å, all at 6.24 Å and all at 11.95 Å, +56. With each relaxed and with the full k-points, the best other state lies 1.3 meV per Mn higher. The list leaves out further states, from +58 up.", "For the gap, VASP ran HSE06 on a coarse k-mesh. Its gap is corrected by the change in our DFT code's from that mesh to the ground state's, which is −0.04 eV."], "run_times": {"this_calculation": ["The learned potential PET-OMat, finite-difference Hessian to precondition DFT's relaxation, 3 runs: from 6 s (10 atoms) to 11 s (20 atoms) on 4 vCPUs, summing to 26 s.", "Our DFT code, HSE06 single point with band energies (10 atoms, 9 k-points, bands at 4 k-points, spin-polarised): 35 s on 16 vCPUs (Intel Xeon)."]}}], "notes_on_the_results": {"notes": ["It is a half-metal in HSE06: the minority spin has a gap of 0.85 eV, with the Fermi level about 0.3 eV above the gap's lower edge.", "In r²SCAN+rVV10 it is a half-metal too.", "The remaining notes are on the crystal's structure and ground state.", "The crystal's relaxation moved far from the starting structure.", "The magnetic order is undecided, since the lowest states are too close to rank with confidence."]}, "run_times": {"this_property": ["Our DFT code, HSE06 single point with band energies (10 atoms, 144 k-points, bands at 5 k-points, spin-polarised): 1.9 min on 16 vCPUs (Intel Xeon).", "Our DFT code, HSE06 single point with band energies (10 atoms, 144 k-points, bands at 5 k-points, spin-polarised): 98 s on 32 vCPUs (Intel Xeon).", "Our DFT code, PBEsol+U single point, 2 runs (10 atoms, 16 k-points, spin-polarised): 4 s each on 4 vCPUs (AMD EPYC).", "Our DFT code, PBEsol+U search for the lowest filling of the orbitals (10 atoms, 16 k-points, spin-polarised, light settings): 6 s on 4 vCPUs (Intel Xeon).", "Together these used 84 vCPU-minutes."]}}